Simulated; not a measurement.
{"formula": "ZrO2", "space_group": "Pbca", "property": "orbital make-up of the electronic states", "method": {"name": "r²SCAN, with Löwdin's projections of the states", "program": "our DFT code", "known_error": "In our tests on 61 crystals, our DFT code and VASP agreed within 0.05 eV on a centre and 1 point on a share nine times in ten, but another choice of orbitals often changes a share by 10 to 60% of itself, and typically moves a centre by 0.1 eV, or by 0.3 for an early metal's d and 0.7 for a metal's p."}, "notes": ["Our DFT code projects the states on free atoms' orbitals, made orthogonal by Löwdin's method, and our own script averages over energy, so counts and shares are approximate.", "A shell's centre is the mean energy of the middle 80% of its filled states, over all its element's atoms, and its marks are the means around their 10% and 90% points. Its count includes its share of the bonds, so a formally empty shell has one too.", "What a shell has below the lowest energy that is counted, as in the 2s bands of N, O and F, is left out, so its count can be short.", "Energies are from the valence-band top, and states are counted down to −12 eV. A shell may have gaps between its marks, so its centre is a mean and needn't be a level. Weight in a distant band can pull a mark far out, and the centre too.", "The shares of the highest filled and the lowest empty state are means over any states that are degenerate with them. Those within 0.3 eV can differ, since a flatter band nearby can outweigh that state.", "The rest of the states lies in shells that aren't named, such as most elements' outer s, or in no orbital, as between the atoms. Most metals' empty p shells aren't projected on, so their neighbours' counts and shares take in part of that weight.", "The remaining notes are on the crystal's structure and ground state.", "A crystal with this formula and space group has been made, but this one began from another, predicted structure, and needn't have the same arrangement of atoms.", "The gap in r²SCAN is typically 20 to 30% too narrow, by our tests."], "values": {"filled_shells": {"Zr 4d": {"electrons_per_atom": 1.7, "centre_eV": -2.93, "lower_mark_eV": -3.9, "upper_mark_eV": -1.3}, "O 2p": {"electrons_per_atom": 4.9, "centre_eV": -1.92, "lower_mark_eV": -3.7, "upper_mark_eV": -0.5}}, "shares_within_0.3_eV_of_the_valence_band_top_percent": {"O 2p": 96, "Zr 4d": 2, "the rest": 1}, "shares_within_0.3_eV_of_the_conduction_band_bottom_percent": {"Zr 4d": 93, "O 2p": 6, "the rest": 2}, "shares_of_the_highest_filled_state_percent": {"O 2p": 99, "the rest": 1}, "shares_of_the_lowest_empty_state_percent": {"Zr 4d": 95, "O 2p": 4, "the rest": 1}}, "structure": {"cell": {"a": 5.552, "b": 9.986, "c": 5.778}, "sites": [["Zr", "8c", 0.1481, 0.1298, 0.0931], ["O", "8c", 0.0241, 0.732, 0.124], ["O", "8c", 0.1701, 0.5148, 0.3448]], "relaxed_in": "r²SCAN", "starting_structure": "a calculated one from the Alexandria database"}, "ground_state": {"method": "r²SCAN", "program": "our DFT code", "energy_above_hull_meV_per_atom": 61, "magnetic_order": "none"}, "notes_on_the_results": {"notes": ["The remaining notes are on the crystal's structure and ground state.", "The crystal lies 61 meV per atom above another structure of this formula, a measured one (COD 2300296) in space group P2_1/c."]}, "run_times": {"this_property": ["Our DFT code, r²SCAN single point with density of states (24 atoms, 75 k-points, 600-point k-mesh for the density of states): 40 s on 16 vCPUs (AMD EPYC)."]}}